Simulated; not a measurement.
{"formula": "Ba2PdO3", "space_group": "Immm", "property": "elastic stiffness", "method": {"name": "r²SCAN, from the stresses under strains of about 1% with the atoms relaxed, at 0 K", "program": "dft", "known_error": "In our tests of r²SCAN on semiconductors and insulators without moments, the bulk modulus was typically 6% from the measured one (167 crystals), and the shear modulus 4%, mostly too high (57)."}, "notes": ["The constants are the independent ones, in Voigt's notation, with x along a and y in the plane of a and b.", "The first three moduli are a polycrystal's, as Hill's means of Reuss's and Voigt's bounds, and they give the sound speeds and the Debye temperature. The hydrostatic bulk modulus is a single crystal's, in the limit of zero pressure. The minimum conductivity is Cahill's estimate of what vibrations alone would carry in the same solid fully disordered, at high temperature, and isn't the crystal's.", "An elastically stable crystal can still have unstable vibrations."], "caution": "The crystal's structure or ground state is in some doubt; see the notes after the results.", "structure": {"cell": {"a": 3.847, "b": 4.101, "c": 13.315}, "sites": [["Ba", "4i", 0, 0, 0.3546], ["Pd", "2a", 0, 0, 0], ["O", "2d", 0.5, 0, 0.5], ["O", "4i", 0, 0, 0.1546]], "relaxed_in": "r²SCAN", "starting_structure": "a measured one from the Crystallography Open Database"}, "values": {"bulk_modulus_GPa": 96.7, "shear_modulus_GPa": 47.1, "young_modulus_GPa": 122, "poisson_ratio": 0.29, "elastically_stable": true, "elastic_constants_GPa": {"C11": 132, "C12": 55.4, "C13": 64.4, "C22": 231, "C23": 48.1, "C33": 188, "C44": 45.1, "C55": 33.2, "C66": 41.3}, "density_g_per_cm3": 6.78, "hydrostatic_bulk_modulus_GPa": 94.9, "bulk_modulus_bounds_GPa": [94.9, 98.4], "shear_modulus_bounds_GPa": [44.7, 49.4], "universal_anisotropy_index": 0.56, "bulk_over_shear_modulus": 2.05, "young_moduli_along_x_y_z_GPa": [103, 205, 154], "linear_compressibilities_along_x_y_z_per_TPa": [5.11, 2.49, 2.94], "longitudinal_sound_speed_km_per_s": 4.85, "transverse_sound_speed_km_per_s": 2.63, "mean_sound_speed_km_per_s": 2.94, "debye_temperature_K": 337, "minimum_lattice_thermal_conductivity_W_per_m_K": 0.83}, "ground_state": {"method": "r²SCAN", "program": "dft", "energy_above_hull_meV_per_atom": 0, "magnetic_order": "none"}, "notes_on_the_results": {"notes": ["The remaining notes are on the crystal's structure and ground state.", "In r²SCAN, a gap as narrow as this crystal's is often half the real one, or less."]}, "run_times": {"this_property": ["r²SCAN relaxation in a fixed cell for the elastic constants, 6 runs (6 atoms, 18×18×18 k-mesh): from 95 s (5 steps) to 3.6 min (4 steps) on 16 vCPUs, summing to 15 min."]}}